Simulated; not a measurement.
{"formula": "KNaNbBr6", "space_group": "P-31c", "property": "magnetic ordering temperature, exchange couplings and magnons", "method": {"name": "r²SCAN+rVV10 fit to collinear orders' energies, with a classical Monte Carlo", "program": "The DFT code and UppASD 6.0.2", "known_error": "On insulators in our tests, it came within a quarter of the measured ordering temperature for 8 of 17, and was mostly too high."}, "notes": ["These values belong to the calculated collinear order, which may well not be the real one, and another order would have others.", "The couplings are from the energies of collinear orders, with the relaxed crystal held. 9 runs were made, in cells of up to 36 atoms. The k-meshes have 16 to 48 points. The order's distortion, which is averaged out of the structure, is left out of these runs too. It lowers the calculated order, so the model can understate that order's stability and its ordering temperature.", "The Curie–Weiss temperature is much rougher than an ordering temperature, and can have the wrong sign where couplings compete.", "With the same couplings, quantum spins S would have mean-field and Curie–Weiss temperatures (S + 1)/S times as large as these classical ones.", "The remaining notes are on the crystal's structure and ground state.", "Without a U, the gap in r²SCAN+rVV10 of a compound with moments on an open d shell can be several times too narrow.", "r²SCAN+rVV10 can choose the wrong magnetic order, or give one to a crystal that really has none."], "caution": "Some of these results are doubtful; see the notes after them.", "structure": {"cell": {"a": 7.221, "c": 13.185}, "sites": [["K", "2b", 0, 0, 0], ["Na", "2c", "1/3", "2/3", 0.25], ["Nb", "2d", "2/3", "1/3", 0.25], ["Br", "12i", 0.0347, 0.3856, 0.6353]], "relaxed_in": "r²SCAN+rVV10", "starting_structure": "a calculated one from the Alexandria database"}, "values": {"curie_temperature_K": null}, "ground_state": {"method": "r²SCAN+rVV10", "program": "dft", "energy_above_hull_meV_per_atom": 52, "magnetic_order": "ferromagnetic", "kind_of_order_is_decided_in_this_method": false}, "notes_on_the_results": {"notes": ["Those differ slightly, which adds to the error of any difference between the runs, and can by itself fail a check.", "The fit is too poor for any of the figures below to be given as a value. Such a misfit comes from couplings of more than two spins, from orbitals that are filled differently in different orders, or from longer couplings than could be fitted.", "They are fitted to E = −Σ J e·e over pairs of unit vectors, so a positive J favours parallel spins. There are 2 couplings, out to 7.8 Å, which take in those of longer bonds. Of the couplings, 1 is too small to tell from none, and taken as none. The fit misses the energies by 0.44 meV per spin, where those energies span 4.3 meV per spin. The spins are Nb 1.0 μB, by the orders' net moments.", "The chief couplings in meV, each with the first atom's number of such neighbours: Nb–Nb +0.67 (6 at 7.80 Å).", "All of one atom's couplings add up to: Nb +4.05 meV.", "In the model this order is stable against every small turn, so no spiral, canting or other order lies lower.", "In a classical Monte Carlo (UppASD) it orders at 11 K, against 16 K in mean field. The Curie–Weiss temperature is +16 K for these classical spins.", "Magnons, by UppASD's linear spin-wave theory without anisotropy: their band is 16 meV wide, and the stiffness D of ħω = Dq² is 60 meV Å², the geometric mean of three principal values that run from 35 to 180. That is an exchange stiffness A of 0.08 pJ/m.", "The remaining notes are on the crystal's structure and ground state.", "The magnetic order is undecided, since the lowest states are too close to rank with confidence.", "A distortion to a lower symmetry strains the crystal by up to 0.4% and shifts atoms by up to 0.03 Å, which is averaged out in the structure that is given."]}, "run_times": {"this_property": ["r²SCAN+rVV10 single point, 4 runs (spin-polarised): from 31 s (18 atoms, 48 k-points) to 87 s (36 atoms, 32 k-points) on 16 vCPUs (Intel Xeon), summing to 4.2 min.", "r²SCAN+rVV10 single point, 5 runs (36 atoms, 16 k-points, spin-polarised): 13 to 63 s each on 16 vCPUs, summing to 3.0 min.", "UppASD, classical Heisenberg Monte Carlo temperature scan with the model's ground state and spin waves (2 spins and 6 couplings per cell, supercells of some thousands of spins): 20 s on 16 vCPUs (AMD EPYC).", "Together these used 2.0 vCPU-hours."]}}